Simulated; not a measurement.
{"material": "amorphous SiO₂/largely crystalline HfO₂ with an oxide layer of 75% Zr and 25% Ta", "family": "dipole layers between amorphous silica and largely crystalline hafnia", "design": {"dopant": "Zr", "codopant": "Ta", "share": 25}, "added_cations_1e14_per_cm2": {"Ta": 1.81, "Zr": 5.44}, "method": "Learned potentials made this structure. NEP89 quenched the two films, and PET-MAD relaxed them, and then, with every mass set to 25 u, melted the middle of the stack at 5000 K, held it at 3200 K for 4.5 ps, cooled it to 1400 K in 9 ps and then to 100 K, and relaxed it. r²SCAN at 500 eV (PAW, Γ point, dipole correction) then relaxed it for up to 12 steps, towards 0.12 eV/Å. Atoms tagged 0 stayed where the potentials put them, and those tagged 2 moved as one body. The undoped stacks' and crystalline oxides' values were calculated beforehand in the DFT code, with the same PAW files. A threshold shift is the vacuum step of a blank, which is the same stack with a layer of HfO₂, less this stack's.", "check_against_measurements": "This method missed its check: for six elements, differences between mean shifts were 0.32 V off, where 0.25 was allowed and predicting no change gives 0.44. That supports a large change's direction, and not its size. The other quantities are unchecked. No measured shift was compared for Zr.", "limits": "There is no silicon channel, gate metal or fixed charge, and the layer was put at the interface by hand. The potentials have no explicit long-range electrostatics. PET-MAD's energies favour large dipoles more than r²SCAN's do, so it probably exaggerates differences between layers. The slab's free faces can set its gap. The melt's height is fixed by an assumed volume for each oxide, which the added thickness mostly repeats.", "note": "This is one small glass. Its step scatters from glass to glass by 0.6 to 1.2 V, depending on the layer, so only the mean of many is a prediction. A state's shares are as the DFT code divides it among the atoms, and another division would give other shares.", "zero_of_the_shifts": "The blank only adds HfO₂ to HfO₂, which should shift nothing, yet its vacuum step lies 0.26 ± 0.05 V from that of the stack with no layer, for an unknown cause. So the zero of these shifts is unsure by about that much, and those from the blank were mostly more negative than the measured ones. This layer's mean shift is negative from the blank and positive from the stack with no layer, so the calculation doesn't show which way it moves a threshold.", "threshold_shift_of_all_cells_V": {"mean": -0.126, "standard_error": 0.059, "cells": 127, "mean_from_the_stack_with_no_layer": 0.139}, "r2SCAN": {"vacuum_step_hafnia_less_silica_eV": -1.37, "slab_gap_eV": 4.015, "highest_filled_state_shares": {"O": 0.96, "Si": 0.0, "Hf": 0.04, "Zr": 0.0, "Ta": 0.0}, "lowest_empty_state_shares": {"O": 0.38, "Si": 0.0, "Hf": 0.25, "Zr": 0.06, "Ta": 0.31}, "threshold_shift_V": 0.14, "largest_force_left_eV_per_angstrom": 0.071, "dopants": {"Ta": {"effective_coordination_number": 4.64, "oxygen_bond_angstrom": 1.916, "share_of_its_oxygens_on_Si": 0.0, "share_of_its_oxygens_on_Hf": 0.8}, "Zr": {"effective_coordination_number": 5.43, "oxygen_bond_angstrom": 2.078, "share_of_its_oxygens_on_Si": 0.29, "share_of_its_oxygens_on_Hf": 0.54}}, "Si_O_Si_bridges": 44, "oxygens_on_one_Si": 8, "O_O_bonds": 0}, "structure_from_the_learned_potentials": {"cell_angstrom": [10.5, 10.5, 29.0], "elements": "O Si O O Si Si O O O O O Si O Si O Si O O Si O O O O Si Si O Si O Si O Si O O O Si Si O O Si O O O Si O Si O Si Si Si O O O Si Si O O O Si O O O O O O O Si O O O O O O O O O Hf Hf O O O O O O O O Hf O O O O O O O Hf O O O O O O Hf Hf O O O O Hf O Hf Hf O O O Hf Hf O O O O Hf O O O Hf O Hf O O O Hf Hf Hf O Hf O Hf O Hf Hf Hf Hf O O Hf Zr O Zr O O Zr O Zr Zr O O Ta O Ta O O O Zr O O O O O O O", "tags": "1000001100100110001011011011110010101011100100010011000011100010000010102122111222221221122212122111122111111221111212211121222222222211112211111111111111111111111111111", "positions_angstrom": [[8.243, 9.587, 9.498], [5.124, 1.172, 6.107], [5.323, 3.706, 8.445], [8.865, 1.651, 5.81], [7.66, 2.62, 6.329], [10.136, 1.412, 6.78], [8.919, 0.41, 12.95], [3.803, 0.542, 10.16], [8.237, 4.099, 6.077], [4.528, 6.225, 8.451], [0.783, 7.904, 12.221], [8.641, 9.618, 7.937], [7.549, 8.554, 5.086], [3.904, 2.893, 12.907], [2.599, 3.204, 11.988], [0.167, 6.698, 8.471], [8.772, 8.165, 7.235], [3.753, 8.69, 8.912], [2.918, 10.005, 9.288], [9.89, 0.076, 7.659], [8.89, 3.86, 10.233], [4.696, 1.561, 12.377], [0.75, 8.021, 7.675], [0.345, 6.539, 11.46], [1.675, 9.24, 11.851], [2.434, 0.303, 7.971], [7.137, 8.942, 10.503], [8.022, 8.451, 11.74], [2.122, 4.18, 10.791], [3.383, 4.356, 9.844], [5.025, 7.752, 8.496], [9.002, 6.321, 5.267], [6.119, 1.807, 10.172], [10.246, 2.674, 7.809], [10.19, 1.112, 12.212], [6.013, 2.256, 8.642], [0.157, 2.362, 13.15], [3.163, 4.462, 7.048], [10.047, 2.831, 9.585], [6.518, 7.697, 13.664], [5.977, 9.935, 11.226], [3.552, 1.296, 5.727], [1.809, 5.321, 6.746], [0.904, 0.044, 12.377], [9.44, 5.14, 6.295], [1.423, 5.681, 8.299], [2.34, 0.419, 6.361], [8.472, 4.586, 11.672], [8.935, 7.883, 5.627], [7.305, 10.165, 7.213], [1.737, 9.435, 10.232], [7.107, 5.473, 11.775], [4.047, 4.688, 8.44], [1.264, 8.144, 6.126], [5.156, 1.198, 7.745], [0.493, 4.634, 6.025], [6.206, 7.923, 9.624], [5.137, 0.825, 11.008], [9.949, 1.525, 10.607], [9.471, 5.82, 7.773], [0.996, 1.225, 5.956], [10.416, 8.448, 5.222], [1.672, 5.624, 11.346], [2.024, 6.709, 5.879], [6.22, 2.295, 5.617], [6.49, 9.203, 6.164], [7.465, 2.416, 7.933], [5.609, 8.139, 7.02], [10.309, 6.999, 9.989], [2.268, 9.375, 5.839], [0.963, 3.487, 9.943], [5.518, 10.246, 5.43], [4.408, 4.965, 23.864], [2.934, 6.145, 19.325], [6.892, 10.214, 22.097], [8.367, 3.214, 23.484], [10.094, 10.059, 19.161], [0.96, 8.789, 20.098], [5.987, 2.429, 15.174], [1.642, 3.211, 22.098], [4.41, 8.463, 23.861], [6.889, 3.215, 22.101], [9.614, 3.223, 21.896], [4.41, 1.464, 23.861], [5.734, 6.645, 18.046], [5.777, 4.965, 22.391], [4.367, 10.216, 21.904], [5.807, 1.421, 20.221], [10.491, 6.194, 19.115], [1.642, 6.711, 22.1], [1.968, 1.459, 23.911], [9.662, 1.466, 23.85], [5.758, 10.026, 17.916], [0.529, 4.962, 22.383], [4.432, 5.041, 16.115], [7.222, 8.466, 23.912], [1.967, 4.959, 23.913], [3.15, 1.651, 20.012], [1.214, 5.934, 16.867], [3.183, 3.39, 18.298], [7.917, 3.156, 14.78], [0.532, 8.46, 22.381], [4.364, 6.716, 21.906], [5.419, 4.913, 20.248], [2.236, 0.064, 18.203], [3.148, 9.159, 12.527], [2.641, 10.256, 20.246], [5.616, 3.394, 17.845], [1.569, 7.278, 18.535], [0.532, 1.46, 22.38], [7.223, 1.463, 23.911], [3.565, 8.706, 19.281], [10.482, 3.347, 18.471], [1.639, 2.072, 18.453], [6.422, 5.103, 17.131], [1.968, 8.462, 23.912], [3.23, 2.62, 14.363], [6.891, 6.714, 22.102], [1.645, 10.212, 22.095], [3.801, 9.574, 17.37], [5.908, 8.482, 20.327], [1.805, 5.054, 14.439], [9.66, 4.967, 23.857], [2.936, 6.23, 15.549], [9.662, 8.463, 23.852], [8.368, 6.712, 23.485], [4.362, 3.22, 21.906], [9.615, 6.715, 21.896], [7.22, 4.964, 23.914], [3.113, 3.21, 23.49], [8.368, 10.213, 23.482], [5.779, 1.464, 22.39], [9.618, 10.215, 21.896], [3.114, 10.21, 23.488], [0.06, 8.718, 17.575], [9.996, 5.162, 17.574], [9.691, 5.607, 12.126], [6.742, 10.141, 19.588], [3.114, 6.71, 23.49], [5.78, 8.465, 22.389], [4.674, 3.063, 19.692], [10.351, 0.959, 17.652], [2.82, 7.87, 16.825], [4.721, 6.8, 19.747], [6.134, 0.472, 15.837], [6.362, 10.297, 13.922], [3.988, 2.954, 16.349], [9.738, 3.663, 15.65], [8.016, 1.617, 16.34], [4.804, 8.841, 13.628], [8.44, 6.502, 17.001], [1.091, 3.26, 14.648], [6.004, 5.718, 13.43], [4.851, 4.184, 12.98], [8.13, 4.054, 17.813], [8.907, 2.221, 17.904], [4.581, 9.387, 15.486], [8.911, 8.306, 16.689], [1.838, 2.549, 16.416], [7.029, 4.959, 15.09], [8.336, 9.145, 18.732], [8.105, 9.174, 13.616], [7.609, 9.479, 16.024], [4.152, 6.884, 14.027], [8.202, 3.491, 12.88], [0.73, 1.035, 20.16], [4.27, 1.036, 16.698], [9.452, 8.201, 14.904], [8.353, 1.144, 19.308]]}, "structure_after_r2SCAN": {"cell_angstrom": [10.5, 10.5, 29.0], "elements": "O Si O O Si Si O O O O O Si O Si O Si O O Si O O O O Si Si O Si O Si O Si O O O Si Si O O Si O O O Si O Si O Si Si Si O O O Si Si O O O Si O O O O O O O Si O O O O O O O O O Hf Hf O O O O O O O O Hf O O O O O O O Hf O O O O O O Hf Hf O O O O Hf O Hf Hf O O O Hf Hf O O O O Hf O O O Hf O Hf O O O Hf Hf Hf O Hf O Hf O Hf Hf Hf Hf O O Hf Zr O Zr O O Zr O Zr Zr O O Ta O Ta O O O Zr O O O O O O O", "tags": "1000001100100110001011011011110010101011100100010011000011100010000010102122111222221221122212122111122111111221111212211121222222222211112211111111111111111111111111111", "positions_angstrom": [[8.242, 9.597, 9.492], [5.124, 1.172, 6.107], [5.323, 3.706, 8.445], [8.865, 1.651, 5.81], [7.66, 2.62, 6.329], [10.136, 1.412, 6.78], [8.809, 0.387, 12.862], [3.771, 0.528, 10.138], [8.237, 4.099, 6.077], [4.528, 6.225, 8.451], [0.737, 7.86, 12.196], [8.641, 9.618, 7.937], [7.549, 8.554, 5.086], [3.878, 2.814, 12.78], [2.553, 3.105, 11.887], [0.167, 6.698, 8.471], [8.772, 8.165, 7.235], [3.753, 8.69, 8.912], [2.888, 9.986, 9.277], [9.89, 0.076, 7.659], [8.858, 3.866, 10.107], [4.684, 1.473, 12.325], [0.75, 8.021, 7.675], [0.299, 6.495, 11.437], [1.596, 9.203, 11.788], [2.434, 0.303, 7.971], [7.142, 8.899, 10.455], [8.026, 8.362, 11.661], [2.082, 4.146, 10.745], [3.36, 4.348, 9.826], [5.025, 7.752, 8.496], [9.002, 6.321, 5.267], [6.125, 1.766, 10.155], [10.246, 2.674, 7.809], [10.081, 1.057, 12.099], [6.013, 2.256, 8.642], [0.04, 2.336, 12.988], [3.163, 4.462, 7.048], [10.011, 2.815, 9.53], [6.512, 7.594, 13.556], [5.94, 9.86, 11.146], [3.552, 1.296, 5.727], [1.809, 5.321, 6.746], [0.796, -0.005, 12.301], [9.44, 5.14, 6.295], [1.423, 5.681, 8.299], [2.34, 0.419, 6.361], [8.41, 4.575, 11.529], [8.935, 7.883, 5.627], [7.305, 10.165, 7.213], [1.679, 9.405, 10.172], [7.051, 5.466, 11.574], [4.047, 4.688, 8.44], [1.264, 8.144, 6.126], [5.156, 1.198, 7.745], [0.493, 4.634, 6.025], [6.228, 7.876, 9.585], [5.129, 0.768, 10.952], [9.861, 1.486, 10.505], [9.471, 5.82, 7.773], [0.996, 1.225, 5.956], [10.416, 8.448, 5.222], [1.626, 5.58, 11.319], [2.024, 6.709, 5.879], [6.22, 2.295, 5.617], [6.49, 9.203, 6.164], [7.465, 2.416, 7.933], [5.609, 8.139, 7.02], [10.282, 6.994, 9.976], [2.268, 9.375, 5.839], [0.922, 3.456, 9.913], [5.518, 10.246, 5.43], [4.381, 4.786, 23.56], [2.922, 5.993, 19.023], [6.865, 10.035, 21.793], [8.34, 3.035, 23.18], [10.088, 9.908, 18.894], [0.943, 8.613, 19.821], [5.954, 2.314, 14.979], [1.615, 3.032, 21.794], [4.383, 8.284, 23.557], [6.862, 3.036, 21.797], [9.587, 3.044, 21.592], [4.383, 1.285, 23.557], [5.692, 6.53, 17.739], [5.75, 4.786, 22.087], [4.34, 10.037, 21.6], [5.791, 1.252, 19.927], [10.491, 6.003, 18.892], [1.615, 6.532, 21.796], [1.941, 1.28, 23.607], [9.635, 1.287, 23.546], [5.725, 9.87, 17.659], [0.502, 4.782, 22.079], [4.395, 4.914, 15.857], [7.195, 8.286, 23.608], [1.94, 4.78, 23.609], [3.142, 1.458, 19.728], [1.154, 5.793, 16.602], [3.147, 3.268, 18.084], [7.887, 3.013, 14.566], [0.505, 8.281, 22.077], [4.336, 6.537, 21.602], [5.414, 4.755, 19.947], [2.165, -0.106, 17.94], [3.079, 9.138, 12.43], [2.628, 10.077, 19.967], [5.587, 3.244, 17.594], [1.529, 7.102, 18.26], [0.505, 1.281, 22.076], [7.196, 1.284, 23.607], [3.565, 8.552, 19.002], [10.45, 3.183, 18.25], [1.613, 1.925, 18.207], [6.411, 4.961, 16.902], [1.941, 8.283, 23.608], [3.194, 2.526, 14.215], [6.864, 6.535, 21.798], [1.618, 10.033, 21.791], [3.749, 9.434, 17.111], [5.897, 8.306, 20.031], [1.76, 4.948, 14.202], [9.634, 4.788, 23.553], [2.914, 6.115, 15.281], [9.635, 8.284, 23.548], [8.341, 6.533, 23.181], [4.335, 3.04, 21.602], [9.588, 6.536, 21.592], [7.193, 4.785, 23.61], [3.086, 3.031, 23.186], [8.341, 10.034, 23.178], [5.752, 1.284, 22.086], [9.591, 10.036, 21.592], [3.087, 10.031, 23.184], [0.034, 8.553, 17.328], [9.965, 4.99, 17.348], [9.627, 5.562, 12.06], [6.718, 9.975, 19.316], [3.087, 6.531, 23.186], [5.753, 8.286, 22.085], [4.656, 2.899, 19.422], [10.317, 0.807, 17.388], [2.776, 7.731, 16.552], [4.704, 6.637, 19.451], [6.093, 0.35, 15.637], [6.328, 10.202, 13.74], [3.962, 2.837, 16.154], [9.696, 3.532, 15.467], [7.981, 1.459, 16.107], [4.792, 8.747, 13.413], [8.403, 6.336, 16.795], [1.058, 3.165, 14.465], [5.982, 5.63, 13.258], [4.828, 4.096, 12.801], [8.092, 3.893, 17.593], [8.88, 2.062, 17.666], [4.538, 9.28, 15.251], [8.867, 8.139, 16.496], [1.802, 2.431, 16.212], [7.012, 4.826, 14.894], [8.318, 8.995, 18.458], [8.093, 9.077, 13.528], [7.574, 9.316, 15.791], [4.134, 6.777, 13.771], [8.092, 3.45, 12.683], [0.707, 0.87, 19.892], [4.224, 0.909, 16.494], [9.454, 8.069, 14.72], [8.338, 0.974, 19.063]]}, "run_times": ["melt and quench of 2 cells with the learned potential PET-MAD, 64 runs (169 atoms): 3,575 to 5,745 s each on 4 vCPUs (AMD EPYC).", "r²SCAN relaxation, 128 runs (169 atoms): 101 to 1,097 s each on 16 vCPUs (AMD EPYC, Intel Xeon).", "HSE06 single point, 4 runs (169 atoms): 649 to 826 s each on 16 vCPUs (AMD EPYC, Intel Xeon)."]}